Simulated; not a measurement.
{"reaction": "IrF → Ir + F", "what": "Loss of F from iridium monofluoride as a radical, in the gas", "about": "Each species is calculated as one uncharged molecule in vacuum, in its lowest form found, whatever its form in a real solid, liquid or vapour. Molecules are chosen to fill series, and some have never been made.", "series": ["Loss of F from MF as a radical, in the gas", "Loss of X from IrX as a radical, in the gas", "Loss of F from IrFₙ as a radical, in the gas"], "method": {"program": "The DFT code, in Gaussian basis sets, with all electrons and scalar relativity (X2C).", "structures": "Shapes, conformers and spins were searched with the learned potential OrbMol-v2. The lowest few of each spin were then relaxed in PBE0-D3(BJ), which also gave the harmonic vibrations. That used x2c-TZVPPall on C and H, and the energies' basis on other atoms.", "energies": "Single points on those structures, each with a search for lower electronic states, in x2c-TZVPPall (quadruple zeta from K on) with added diffuse functions, and with no counterpoise correction. Open shells are unrestricted, and so is a singlet where that lowers it. Each species has the spin that is lowest in ωB97M-V, which is the main method. ωB97M(2) is a double hybrid. Its second-order term can fail badly for a partly filled d shell, above all in the first row.", "CCSD(T)": "On restricted Hartree–Fock orbitals, in x2c-TZVPPall, plus MP2's change on going to x2c-QZVPPall with added diffuse functions. Hf to Hg instead have cc-pwCVTZ-PP and cc-pwCVQZ-PP, with core potentials. The valence is correlated, with any shells just under it, and the rest is frozen. It isn't extrapolated to a complete basis. Where CCSD(T)'s reference wasn't Hartree–Fock's lowest determinant, both runs of MP2 kept that reference, by maximum overlap. ", "thermal_terms": "An ideal gas at 1 bar, of rigid rotors with PBE0-D3(BJ)'s unscaled harmonic vibrations. The entropy of modes under about 100 cm⁻¹ is damped by Grimme's formula. Only one conformer counts, so entropies and free energies of floppy molecules are rough. All the methods share these terms, and the spin–orbit shift.", "charges_and_bond_orders": "Intrinsic charges and spin populations come from the DFT code's own form of intrinsic atomic orbitals, and bond orders are Wiberg–Mayer indices in similar orbitals.", "spin_orbit_coupling": "Only degenerate radicals' first-order lowering is counted, from their PBE0 orbitals, or for a free atom from the DFT code's built-in PBE atom."}, "check_against_measurements": "This reaction counts as unchecked, as the check had too few cases like it. On 30 measured transition metals' bond enthalpies (nearly all to F, Cl or methyl, and none of them to Zr or Hf), ωB97M-V is off by a mean of 18 kJ/mol (4.8%), and passes the marks that were set beforehand.", "check_of_the_search": "Of 139 random reactions that were searched again, with 2.5 times the effort and other random starts, 0 of 263 species and 2 of 32 saddles came out over 4 kJ/mol lower. The largest fall in a barrier was 41 kJ/mol (13%). The reaction enthalpies moved by a mean of 0.1 kJ/mol (0.04%). That leaves out 1 whose repeat hadn't ended.", "doubts": ["IrF has a degenerate ground state, whose spin–orbit lowering (about 65 kJ/mol to first order) is treated only roughly, and may be missed in part or wholly. Every method shares that error.", "Ir has a degenerate ground state, whose spin–orbit lowering (about 64 kJ/mol to first order) is treated only roughly, and may be missed in part or wholly. Every method shares that error.", "Some of these results are doubtful; see the notes after them."], "products_less_reactants": {"enthalpy_at_298_K_kJ_per_mol": {"ωB97M-V": 378.2, "PBE0-D3(BJ)": 367.7, "r²SCAN-D4": 398.6, "ωB97M(2)": 375.5, "CCSD(T)": 356.3}, "agreement": "The 5 values agree on its sign. They span 42 kJ/mol, or 11% of ωB97M-V's.", "its_parts_kJ_per_mol": {"ωB97M-V electronic energy": 379.4, "spin–orbit shift": -1.0, "PBE0-D3(BJ) zero-point energy": -3.8, "heating to 298 K": 3.7}, "PBE0-D3(BJ)_entropy_at_298_K_J_per_mol_K": 106, "ωB97M-V_Gibbs_energy_at_1_bar_kJ_per_mol": {"298 K": 347, "500 K": 325, "700 K": 302}, "D3(BJ)_dispersion's_part_of_PBE0's_value_kJ_per_mol": 1.3}, "the_broken_bond_in_PBE0-D3(BJ)": {"ligand": "F", "distances_Å": {"Ir–F": 1.833}, "bond_order": 0.9, "relaxed_force_constant_N_per_m": 409, "ligand's_intrinsic_charge_e": -0.47, "ligand's_Bader_charge_e": -0.55, "electronic_energy_to_part_the_unrelaxed_fragments_kJ_per_mol": 369, "their_relaxation_afterwards_kJ_per_mol": {"the rest": 0, "the ligand": 0}}, "ceilings_on_the_rate": {"method": "A rough ceiling, as no path was searched: the equilibrium constant, times the rate at which the two products would rejoin if every collision of hard spheres 5 Å across did so, and at most kT/h. A barrier to rejoining, a change of spin or the need to line up makes the real rate lower, perhaps by powers of ten. It's the forward rate alone, in the high-pressure limit, so a small molecule at a reactor's pressure can be far slower, and a surface far faster. The rates aren't checked against measurements, and an error of 10 kJ/mol changes one 8-fold at 300 °C. The methods share their entropies, whose error can be tenfold too, and isn't in the spread.", "200 °C": {"log10_of_the_rate_per_s": {"ωB97M-V": -26.2, "PBE0-D3(BJ)": -25.0, "r²SCAN-D4": -28.4, "ωB97M(2)": -25.9, "CCSD(T)": -23.8}, "spread_across_methods_in_powers_of_ten": 4.7, "in_ωB97M-V": {"set_by": "the products' parting", "ΔH_kJ_per_mol": 380, "log10_of_the_prefactor_of_exp(−ΔH/RT)_per_s": 15.7}}, "300 °C": {"log10_of_the_rate_per_s": {"ωB97M-V": -18.9, "PBE0-D3(BJ)": -18.0, "r²SCAN-D4": -20.8, "ωB97M(2)": -18.7, "CCSD(T)": -16.9}, "spread_across_methods_in_powers_of_ten": 3.9, "in_ωB97M-V": {"set_by": "the products' parting", "ΔH_kJ_per_mol": 381, "log10_of_the_prefactor_of_exp(−ΔH/RT)_per_s": 15.8}}, "400 °C": {"log10_of_the_rate_per_s": {"ωB97M-V": -13.8, "PBE0-D3(BJ)": -13.0, "r²SCAN-D4": -15.4, "ωB97M(2)": -13.6, "CCSD(T)": -12.1}, "spread_across_methods_in_powers_of_ten": 3.3, "in_ωB97M-V": {"set_by": "the products' parting", "ΔH_kJ_per_mol": 381, "log10_of_the_prefactor_of_exp(−ΔH/RT)_per_s": 15.8}}}, "species": [{"species": "IrF", "name": "iridium monofluoride", "formula": "FIr", "spin": "triplet", "⟨S²⟩_in_ωB97M-V": 2.019, "spins_tried": ["singlet", "triplet", "quintet"], "electronic_energies_of_other_low_spins_over_this_one_kJ_per_mol": {"broken-symmetry singlet (a mixture of spins, with ⟨S²⟩ = 0.99 in ωB97M-V)": {"ωB97M-V": 32.3, "PBE0-D3(BJ)": 28.7, "r²SCAN-D4": 32.9, "ωB97M(2)": 31.4}}, "starts_relaxed": {"by the learned potential": 30, "by DFT, until clearly higher": 3}, "in_PBE0-D3(BJ)": {"bonds_to_the_centre": [{"ligand": "F", "count": 1, "distances_Å": {"Ir–F": 1.833}, "bond_order": 0.9, "relaxed_force_constant_N_per_m": 409, "ligand's_intrinsic_charge_e": -0.47}], "centre's_charge_e": {"intrinsic": 0.47, "Bader": 0.55}, "centre's_intrinsic_spin_population": 1.9, "dipole_moment_D": 3.14, "highest_filled_level_eV": -6.77, "orbital_gap_eV": 3.02, "zero_point_energy_kJ_per_mol": 3.8, "entropy_at_298_K_J_per_mol_K": 246, "strongest_harmonic_infrared_bands_[cm⁻¹,km/mol]": [[634, 94]], "atoms_Å": "Ir 0.000 0.000 0.000; F -1.757 -0.330 -0.404"}}, {"species": "Ir", "name": "iridium atom", "formula": "Ir", "spin": "quartet", "⟨S²⟩_in_ωB97M-V": 3.756, "spins_tried": ["doublet", "quartet"], "electronic_energies_of_other_low_spins_over_this_one_kJ_per_mol": {"broken-symmetry doublet (a mixture of spins, with ⟨S²⟩ = 1.75 in ωB97M-V)": {"ωB97M-V": 50.1, "PBE0-D3(BJ)": 49.2, "r²SCAN-D4": 46.2, "ωB97M(2)": 56.3}}, "in_PBE0-D3(BJ)": {"centre's_intrinsic_spin_population": 3.0, "dipole_moment_D": 0.0, "highest_filled_level_eV": -6.04, "orbital_gap_eV": 2.54, "zero_point_energy_kJ_per_mol": 0.0, "entropy_at_298_K_J_per_mol_K": 194, "atoms_Å": "Ir 0.000 0.000 0.000"}}, {"species": "F", "name": "fluorine atom", "formula": "F", "smiles": "[F]", "spin": "doublet", "⟨S²⟩_in_ωB97M-V": 0.752}], "notes_on_the_results": {"doubts": ["The DFT code warned of IrF in CCSD(T) (reference not lowest), so that method's value is less sure."]}, "run_times": ["search over shapes, conformers and spins, with the learned potential OrbMol-v2 (2 atoms): 10 s on 4 vCPUs (Intel Xeon).", "PBE0-D3(BJ) relaxations and vibrations, in the DFT code, 3 runs (1 to 2 atoms): 4 to 296 s each on 4 vCPUs (AMD EPYC).", "single points in four functionals, with PBE0's charges and bond orders, in the DFT code, 5 runs (1 to 2 atoms): 3 to 160 s each on 4 vCPUs (AMD EPYC).", "PBE0 single points without and with spin–orbit coupling, in the DFT code, 3 runs (1 to 2 atoms): 3 to 15 s each on 4 vCPUs (AMD EPYC).", "CCSD(T) in a triple-zeta basis, and MP2 in a quadruple-zeta one, in the DFT code, 4 runs (1 to 2 atoms): 4 to 129 s each on 4 vCPUs (AMD EPYC, Intel Xeon).", "PBE0-D3(BJ) single points of the two unrelaxed fragments, in the DFT code (1 atoms): 17 s on 4 vCPUs (AMD EPYC)."]}